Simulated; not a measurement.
{"material": "amorphous SiO₂/largely crystalline HfO₂ with an oxide layer of 75% Ta and 25% Be", "family": "dipole layers between amorphous silica and largely crystalline hafnia", "design": {"dopant": "Ta", "codopant": "Be", "share": 25}, "added_cations_1e14_per_cm2": {"Be": 1.81, "Ta": 5.44}, "method": "Learned potentials made this structure. NEP89 quenched the two films, and PET-MAD relaxed them, and then, with every mass set to 25 u, melted the middle of the stack at 5000 K, held it at 3200 K for 4.5 ps, cooled it to 1400 K in 9 ps and then to 100 K, and relaxed it. r²SCAN at 500 eV (PAW, Γ point, dipole correction) then relaxed it for up to 12 steps, towards 0.12 eV/Å. Atoms tagged 0 stayed where the potentials put them, and those tagged 2 moved as one body. The undoped stacks' and crystalline oxides' values were calculated beforehand in the DFT code, with the same PAW files. A threshold shift is the vacuum step of a blank, which is the same stack with a layer of HfO₂, less this stack's.", "check_against_measurements": "This method missed its check: for six elements, differences between mean shifts were 0.32 V off, where 0.25 was allowed and predicting no change gives 0.44. That supports a large change's direction, and not its size. The other quantities are unchecked. No measured shift was compared for Be.", "limits": "There is no silicon channel, gate metal or fixed charge, and the layer was put at the interface by hand. The potentials have no explicit long-range electrostatics. PET-MAD's energies favour large dipoles more than r²SCAN's do, so it probably exaggerates differences between layers. The slab's free faces can set its gap. The melt's height is fixed by an assumed volume for each oxide, which the added thickness mostly repeats.", "note": "This is one small glass. Its step scatters from glass to glass by 0.6 to 1.2 V, depending on the layer, so only the mean of many is a prediction. A state's shares are as the DFT code divides it among the atoms, and another division would give other shares.", "zero_of_the_shifts": "The blank only adds HfO₂ to HfO₂, which should shift nothing, yet its vacuum step lies 0.26 ± 0.05 V from that of the stack with no layer, for an unknown cause. So the zero of these shifts is unsure by about that much, and those from the blank were mostly more negative than the measured ones. This layer's mean shift is negative from the blank and positive from the stack with no layer, so the calculation doesn't show which way it moves a threshold.", "threshold_shift_of_all_cells_V": {"mean": -0.051, "standard_error": 0.069, "cells": 128, "mean_from_the_stack_with_no_layer": 0.214}, "r2SCAN": {"vacuum_step_hafnia_less_silica_eV": -2.492, "slab_gap_eV": 3.313, "highest_filled_state_shares": {"O": 0.93, "Si": 0.02, "Hf": 0.0, "Ta": 0.0, "Be": 0.04}, "lowest_empty_state_shares": {"O": 0.37, "Si": 0.0, "Hf": 0.17, "Ta": 0.46, "Be": 0.0}, "threshold_shift_V": 0.933, "largest_force_left_eV_per_angstrom": 0.091, "dopants": {"Be": {"effective_coordination_number": 2.44, "oxygen_bond_angstrom": 1.484, "share_of_its_oxygens_on_Si": 0.6, "share_of_its_oxygens_on_Hf": 0.0}, "Ta": {"effective_coordination_number": 5.12, "oxygen_bond_angstrom": 1.951, "share_of_its_oxygens_on_Si": 0.24, "share_of_its_oxygens_on_Hf": 0.66}}, "Si_O_Si_bridges": 41, "oxygens_on_one_Si": 14, "O_O_bonds": 0}, "structure_from_the_learned_potentials": {"cell_angstrom": [10.5, 10.5, 29.0], "elements": "O O Si O O O O Si Si O O Si O O O Si O O Si Si Si O O Si O O O Si O O Si Si O O O O O Si Si O O O Si Si O O Si O O Si O O O O O O O O O Si O Si Si O O O O Si Si O O Si O Hf O Hf O Hf Hf O O Hf Hf O O O O Hf O O O O O O O Hf O Hf O Hf O Hf O O Hf O O Hf O O O Hf O Hf O O O O O Hf O O O Hf O O O O Hf Hf O Hf Hf Hf O O O Hf O O O O O Hf Ta O O Ta O O O Ta O O O O O O O Ta O Be O Be O Ta Ta O O", "tags": "0111010001010011100100100000110011000100101011101110101000011010111101111122111211212222112221121111121221112222222211111211121212211212222112221111111111111111111111111", "positions_angstrom": [[2.293, 9.936, 7.224], [9.675, 4.147, 11.641], [5.534, 7.314, 12.057], [3.362, 4.931, 11.134], [10.026, 10.475, 7.43], [7.641, 7.942, 9.518], [7.614, 9.796, 6.121], [3.198, 8.731, 6.63], [0.568, 2.601, 8.698], [5.078, 0.701, 10.754], [9.346, 1.275, 5.333], [1.68, 1.856, 13.058], [1.461, 1.271, 8.705], [9.196, 4.045, 5.464], [8.28, 5.971, 15.221], [6.683, 6.641, 9.65], [7.405, 10.41, 10.386], [6.15, 9.936, 8.276], [1.002, 10.329, 8.124], [9.553, 5.894, 16.241], [3.392, 6.002, 7.506], [3.493, 7.612, 7.783], [1.202, 2.189, 18.082], [0.441, 7.893, 5.83], [5.853, 1.203, 6.315], [0.282, 7.858, 7.471], [1.754, 5.787, 7.573], [6.083, 5.442, 6.772], [5.335, 7.158, 10.437], [4.904, 3.137, 12.226], [0.398, 6.431, 8.282], [9.341, 2.633, 6.253], [7.511, 5.512, 10.418], [3.604, 2.609, 10.022], [2.081, 8.043, 5.558], [0.166, 2.857, 7.156], [4.703, 9.292, 6.148], [3.045, 4.084, 9.751], [6.062, 10.117, 6.66], [10.09, 9.16, 5.249], [8.903, 0.134, 13.974], [6.029, 2.026, 8.776], [4.41, 4.689, 12.415], [9.2, 10.286, 6.024], [3.043, 1.328, 12.333], [1.476, 3.842, 9.326], [1.084, 7.901, 13.375], [9.614, 5.577, 7.686], [9.386, 8.83, 11.143], [4.19, 1.924, 11.36], [9.807, 2.404, 9.712], [6.267, 6.156, 8.215], [4.327, 7.854, 12.984], [4.55, 5.86, 6.305], [2.096, 8.849, 14.286], [10.116, 6.56, 5.318], [7.469, 5.895, 5.999], [5.995, 3.833, 6.776], [8.076, 2.392, 7.233], [6.159, 0.542, 9.53], [0.892, 9.424, 9.479], [9.087, 5.544, 6.109], [9.691, 2.548, 11.36], [3.85, 4.76, 8.476], [6.556, 1.075, 13.908], [1.772, 6.507, 13.799], [6.91, 8.28, 12.082], [0.31, 8.365, 10.521], [6.465, 2.39, 7.258], [6.597, 1.441, 16.794], [0.292, 6.849, 9.833], [7.808, 8.9, 10.808], [6.69, 4.524, 19.727], [10.292, 8.789, 18.127], [4.817, 0.48, 21.742], [8.309, 1.742, 23.321], [6.631, 4.029, 16.497], [1.283, 6.132, 19.654], [2.956, 3.407, 18.324], [6.555, 2.893, 23.75], [7.222, 9.282, 15.68], [2.206, 10.307, 15.747], [10.055, 4.328, 22.218], [8.316, 9.691, 18.282], [4.816, 5.73, 21.736], [10.062, 0.451, 23.695], [1.306, 0.485, 21.737], [4.811, 6.989, 23.318], [3.081, 9.778, 20.03], [9.768, 7.492, 16.571], [10.065, 8.143, 23.748], [8.312, 8.458, 21.935], [4.814, 8.457, 21.929], [10.049, 1.858, 19.941], [8.292, 2.534, 18.289], [4.81, 1.742, 23.321], [3.014, 1.904, 19.892], [8.279, 0.814, 19.614], [1.295, 4.732, 18.288], [6.532, 8.596, 18.583], [6.555, 9.884, 20.149], [1.307, 1.742, 23.32], [1.812, 10.098, 17.884], [1.306, 3.209, 21.928], [1.308, 6.993, 23.315], [2.672, 3.423, 16.251], [4.84, 7.363, 18.141], [10.131, 3.396, 18.522], [6.566, 0.452, 23.692], [4.809, 3.204, 21.926], [3.058, 5.7, 23.68], [10.062, 9.58, 22.221], [8.305, 5.735, 21.738], [3.058, 4.323, 22.216], [8.306, 3.208, 21.93], [1.301, 5.733, 21.735], [10.047, 8.089, 13.876], [4.87, 9.825, 18.182], [6.601, 7.159, 20.053], [6.602, 5.965, 16.187], [3.77, 5.061, 13.885], [3.059, 8.14, 23.746], [1.491, 7.636, 18.218], [4.728, 0.752, 19.651], [3.09, 4.639, 20.087], [6.56, 5.7, 23.694], [9.887, 7.186, 19.467], [6.559, 8.142, 23.751], [4.837, 5.904, 19.635], [6.565, 9.575, 22.224], [8.317, 0.484, 21.739], [1.332, 0.792, 19.611], [8.257, 5.964, 19.524], [6.558, 4.327, 22.22], [8.371, 1.923, 11.996], [10.057, 2.894, 23.748], [3.059, 0.451, 23.688], [8.311, 6.99, 23.322], [3.058, 2.892, 23.746], [10.407, 9.912, 16.241], [10.3, 9.837, 19.927], [1.311, 8.46, 21.924], [10.056, 5.701, 23.69], [3.062, 9.576, 22.221], [2.066, 4.606, 14.984], [9.945, 4.648, 20.111], [4.762, 4.564, 18.126], [6.296, 3.082, 18.075], [9.129, 5.072, 17.642], [0.493, 1.785, 11.982], [5.691, 5.717, 12.462], [3.523, 7.296, 14.778], [4.132, 0.359, 15.471], [1.776, 3.404, 13.543], [6.471, 1.825, 19.739], [7.402, 6.901, 17.752], [1.448, 1.003, 14.411], [1.256, 8.232, 11.822], [2.941, 6.031, 16.034], [3.237, 8.518, 18.405], [4.61, 2.117, 18.061], [7.949, 1.136, 13.171], [3.26, 8.546, 16.386], [8.606, 4.936, 11.112], [5.341, 7.094, 15.25], [6.017, 0.347, 15.471], [9.108, 9.234, 15.069], [3.139, 7.145, 19.868], [0.268, 5.04, 15.608]]}, "structure_after_r2SCAN": {"cell_angstrom": [10.5, 10.5, 29.0], "elements": "O O Si O O O O Si Si O O Si O O O Si O O Si Si Si O O Si O O O Si O O Si Si O O O O O Si Si O O O Si Si O O Si O O Si O O O O O O O O O Si O Si Si O O O O Si Si O O Si O Hf O Hf O Hf Hf O O Hf Hf O O O O Hf O O O O O O O Hf O Hf O Hf O Hf O O Hf O O Hf O O O Hf O Hf O O O O O Hf O O O Hf O O O O Hf Hf O Hf Hf Hf O O O Hf O O O O O Hf Ta O O Ta O O O Ta O O O O O O O Ta O Be O Be O Ta Ta O O", "tags": "0111010001010011100100100000110011000100101011101110101000011010111101111122111211212222112221121111121221112222222211111211121212211212222112221111111111111111111111111", "positions_angstrom": [[2.293, 9.936, 7.224], [9.665, 4.069, 11.712], [5.74, 7.325, 11.929], [3.466, 4.912, 11.078], [10.026, 10.475, 7.43], [7.817, 7.996, 9.4], [7.614, 9.796, 6.121], [3.198, 8.731, 6.63], [0.568, 2.601, 8.698], [5.153, 0.649, 10.727], [9.346, 1.275, 5.333], [1.811, 1.871, 12.969], [1.461, 1.271, 8.705], [9.196, 4.045, 5.464], [8.588, 5.934, 15.113], [6.85, 6.703, 9.558], [7.519, 10.439, 10.309], [6.15, 9.936, 8.276], [1.002, 10.329, 8.124], [9.884, 5.806, 16.069], [3.392, 6.002, 7.506], [3.493, 7.612, 7.783], [1.859, 2.127, 17.796], [0.441, 7.893, 5.83], [5.853, 1.203, 6.315], [0.282, 7.858, 7.471], [1.754, 5.787, 7.573], [6.083, 5.442, 6.772], [5.507, 7.261, 10.327], [5.072, 3.112, 12.081], [0.398, 6.431, 8.282], [9.341, 2.633, 6.253], [7.706, 5.588, 10.309], [3.623, 2.571, 9.98], [2.081, 8.043, 5.558], [0.166, 2.857, 7.156], [4.703, 9.292, 6.148], [3.066, 4.051, 9.725], [6.062, 10.117, 6.66], [10.09, 9.16, 5.249], [9.063, -0.08, 14.01], [6.029, 2.026, 8.776], [4.61, 4.672, 12.248], [9.2, 10.286, 6.024], [3.168, 1.301, 12.285], [1.487, 3.828, 9.34], [1.344, 7.86, 13.288], [9.614, 5.577, 7.686], [9.516, 8.867, 11.129], [4.286, 1.896, 11.285], [9.813, 2.398, 9.727], [6.267, 6.156, 8.215], [4.553, 7.878, 12.865], [4.55, 5.86, 6.305], [2.356, 8.83, 14.169], [10.116, 6.56, 5.318], [7.469, 5.895, 5.999], [5.995, 3.833, 6.776], [8.076, 2.392, 7.233], [6.221, 0.536, 9.504], [0.968, 9.404, 9.453], [9.087, 5.544, 6.109], [9.73, 2.483, 11.384], [3.85, 4.76, 8.476], [6.698, 0.678, 13.926], [2.078, 6.481, 13.675], [7.106, 8.277, 11.992], [0.412, 8.351, 10.5], [6.465, 2.39, 7.258], [7.134, 1.281, 16.662], [0.324, 6.833, 9.837], [7.959, 8.935, 10.715], [7.324, 4.429, 19.491], [10.919, 8.697, 17.927], [5.488, 0.38, 21.437], [8.98, 1.642, 23.016], [7.336, 3.801, 16.135], [1.893, 6.054, 19.369], [3.573, 3.344, 17.999], [7.226, 2.793, 23.445], [7.477, 9.062, 15.881], [2.499, 10.322, 15.546], [10.726, 4.228, 21.914], [8.985, 9.592, 18.035], [5.487, 5.63, 21.432], [10.733, 0.351, 23.39], [1.976, 0.385, 21.433], [5.482, 6.889, 23.013], [3.765, 9.697, 19.718], [10.198, 7.375, 16.465], [10.735, 8.043, 23.443], [8.983, 8.358, 21.63], [5.484, 8.357, 21.625], [10.697, 1.795, 19.657], [8.969, 2.378, 17.969], [5.48, 1.642, 23.016], [3.65, 1.803, 19.595], [8.927, 0.717, 19.332], [1.909, 4.662, 18.022], [7.166, 8.564, 18.161], [7.162, 9.795, 19.807], [1.977, 1.642, 23.015], [2.261, 9.991, 17.678], [1.977, 3.109, 21.624], [1.979, 6.893, 23.01], [3.223, 3.415, 15.987], [5.419, 7.384, 17.852], [10.759, 3.327, 18.238], [7.236, 0.352, 23.388], [5.48, 3.104, 21.621], [3.729, 5.6, 23.376], [10.732, 9.48, 21.917], [8.975, 5.635, 21.433], [3.728, 4.223, 21.911], [8.977, 3.108, 21.626], [1.971, 5.633, 21.43], [10.312, 7.975, 13.823], [5.491, 9.86, 17.792], [7.223, 7.126, 19.781], [6.849, 5.76, 16.073], [4.053, 5.037, 13.744], [3.73, 8.04, 23.442], [2.111, 7.536, 17.933], [5.417, 0.721, 19.358], [3.841, 4.538, 19.735], [7.23, 5.6, 23.389], [10.528, 7.092, 19.252], [7.23, 8.042, 23.447], [5.509, 5.894, 19.329], [7.235, 9.475, 21.919], [8.988, 0.384, 21.435], [1.957, 0.74, 19.344], [8.848, 5.915, 19.275], [7.228, 4.227, 21.916], [8.489, 1.762, 12.079], [10.727, 2.794, 23.443], [3.73, 0.351, 23.384], [8.981, 6.89, 23.017], [3.729, 2.792, 23.441], [10.827, 9.781, 16.057], [10.915, 9.762, 19.711], [1.982, 8.36, 21.619], [10.726, 5.601, 23.386], [3.733, 9.476, 21.916], [2.41, 4.591, 14.817], [10.615, 4.554, 19.837], [5.565, 4.719, 17.655], [7.043, 3.037, 17.786], [9.614, 4.966, 17.495], [0.599, 1.772, 11.933], [5.876, 5.708, 12.252], [3.866, 7.262, 14.629], [4.356, 0.564, 15.511], [1.98, 3.428, 13.384], [7.163, 1.75, 19.501], [7.852, 6.707, 17.531], [1.609, 1.058, 14.354], [1.434, 8.213, 11.739], [3.216, 6.052, 15.906], [3.816, 8.466, 18.133], [5.293, 2.229, 17.897], [8.085, 0.904, 13.211], [3.825, 8.599, 16.121], [8.703, 4.916, 11.069], [5.68, 6.886, 15.016], [6.204, 0.158, 15.582], [9.39, 9.04, 15.088], [3.763, 7.066, 19.583], [0.603, 4.928, 15.463]]}, "run_times": ["melt and quench of 2 cells with the learned potential PET-MAD, 64 runs (169 atoms): 2,091 to 5,476 s each on 4 vCPUs (AMD EPYC, Intel Xeon).", "r²SCAN relaxation, 128 runs (169 atoms): 141 to 1,250 s each on 16 vCPUs (AMD EPYC, Intel Xeon).", "HSE06 single point, 4 runs (169 atoms): 439 to 1,078 s each on 16 vCPUs (AMD EPYC, Intel Xeon)."]}